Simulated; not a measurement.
{"formula": "ZrRh2", "space_group": "C2/m", "property": "Bader charges", "method": {"name": "r²SCAN, with Bader's analysis of the density", "program": "our DFT code", "known_error": "In our tests on over 100 crystals, our DFT code's and VASP's mean charges of an element differed by 0.01 e in the median, and by about 0.3 e at most, in perchlorates, where our DFT code's match a calculation with all the electrons."}, "notes": ["Sites are numbered by element in the order of the structure's list, and are given only where an element's atoms differ by 0.05 e or more.", "A Bader charge is not an oxidation state: in a salt it's usually smaller, and in an alloy it also counts how the atoms share the space.", "Our own script averages the atoms' charges, and gives any maximum of the density on a bond between two like atoms of a non-metal or metalloid to those atoms.", "Electrons between the atoms, as in an electride, count as an atom's unless the density has a maximum there."], "structure": {"cell": {"a": 8.797, "b": 4.066, "c": 5.536, "beta": 103.5}, "sites": [["Zr", "4i", 0.3581, 0, 0.199], ["Rh", "2a", 0, 0, 0], ["Rh", "2c", 0, 0, 0.5], ["Rh", "4i", 0.3223, 0, 0.6799]], "relaxed_in": "r²SCAN", "starting_structure": "a calculated one from the Alexandria database"}, "values": {"mean_charges_e": {"Zr": 1.67, "Rh": -0.84}, "charges_of_unlike_sites_e": {"Rh1": -0.89, "Rh2": -0.63, "Rh3": -0.91}, "mean_basin_volumes_Å3": {"Zr": 12.4, "Rh": 17.9}}, "ground_state": {"method": "r²SCAN", "program": "our DFT code", "energy_above_hull_meV_per_atom": 49, "magnetic_order": "none"}, "notes_on_the_results": {"notes": ["The remaining notes are on the crystal's structure and ground state.", "Another structure of this formula, one from OQMD in space group Pnma, lies 27 meV per atom below the crystal."]}, "run_times": {"this_property": ["Our DFT code, r²SCAN single point with Bader charges (6 atoms, 972 k-points): 70 s on 4 vCPUs (Intel Xeon)."]}}